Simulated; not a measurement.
{"formula": "Cs2ZnGe2O6", "space_group": "C222_1", "property": "relaxed structure and formation energy", "method": {"name": "r²SCAN", "program": "dft", "known_error": "On oxides and halides in our tests, it missed measured formation enthalpies by 0.07 eV per atom and volumes by 1% on average. Its competing phases and elements may have used any of our builds. Put on one zero, their energies agreed within 0.13 meV per atom in nine of ten, but about one magnetic run in fifty ended in another state."}, "notes": ["A learned potential took the relaxation's first steps, and DFT finished it. No distortion of lower symmetry was looked for, except any that an order of spins or orbitals brings, so the crystal may be unstable against one.", "The hull is built from a list of measured and predicted phases of these elements, in the same method. Most of those were relaxed by a learned potential and then loosely by DFT, which in a few left the potential's cell as it was.", "A label such as O1 counts that element's sites, in the structure's order.", "The formation energy is relative to bcc Cs, hcp Zn, diamond Ge and O₂ molecules.", "Our list of phases has no other structure of this formula, so none was compared.", "The gap in r²SCAN is typically 20 to 30% too narrow, by our tests."], "structure": {"cell": {"a": 6.939, "b": 9.976, "c": 11.096}, "sites": [["Cs", "8c", 0.1163, 0.1722, 0.0787], ["Zn", "4b", 0, 0.8144, 0.25], ["Ge", "8c", 0.1518, 0.4781, 0.8591], ["O", "4a", 0.5261, 0, 0], ["O", "4b", 0, 0.4448, 0.25], ["O", "8c", 0.137, 0.071, 0.6353], ["O", "8c", 0.1804, 0.3082, 0.8327]], "relaxed_in": "r²SCAN", "before_relaxation": {"source": "a guess, made by putting other elements into another crystal's structure, and relaxing or resizing it with learned potentials", "space_group": "C222_1", "cell": {"a": 6.939, "b": 9.973, "c": 11.112}, "sites": [["Cs", "8c", 0.1169, 0.1719, 0.0799], ["Zn", "4b", 0, 0.816, 0.25], ["Ge", "8c", 0.1509, 0.4767, 0.8596], ["O", "4a", 0.525, 0, 0], ["O", "4b", 0, 0.4467, 0.25], ["O", "8c", 0.137, 0.0686, 0.6363], ["O", "8c", 0.1779, 0.3063, 0.8345]]}}, "values": {"formation_energy_eV_per_atom": -1.898, "energy_above_hull_meV_per_atom": 0, "cohesive_energy_eV_per_atom": 4.41, "band_gap_eV": 3.74, "gap_is_direct": true, "least_direct_gap_eV": 3.74, "density_g_per_cm3": 4.95, "volume_Å3_per_atom": 17.46, "magnetic_order": "none", "dimensions_of_bonding": 3, "is_polar": false, "nearest_neighbours_Å": {"Ge–O": 1.73, "Zn–O": 1.96, "Cs–O": 3.06}, "neighbours": {"Cs": "9 O at 3.06 to 3.44 Å [3 more O at 3.98 to 4.04 Å]", "Zn": "4 O (2 at 1.96 and 2 at 1.98 Å) [ZnO₄ tetrahedron, angles 104 to 112°]", "Ge": "4 O at 1.73 to 1.80 Å [GeO₄ tetrahedron, angles 105 to 116°]", "O1": "2 Ge at 1.80 Å (122° apart) and 4 Cs at 3.44 Å", "O2": "2 Ge at 1.78 Å (129° apart) and 2 Cs at 3.42 Å", "O3 and O4": "1 Ge at 1.73 to 1.74 Å, 1 Zn at 1.96 to 1.98 Å (Ge–O–Zn 128 to 134°) and 3 Cs at 3.06 to 3.19 Å"}, "shortest_distances_of_other_pairs_Å": {"Ge–Ge": 3.16, "Zn–Ge": 3.33, "Cs–Ge": 3.57, "Cs–Zn": 3.57, "Cs–Cs": 3.85}, "lowest_mixture_of_other_formulas": [{"formula": "Cs4Ge3O8", "space_group": "P-1", "share_of_atoms": 0.682, "formation_energy_eV_per_atom": -1.919, "structure_is_by_analogy": true}, {"formula": "Zn2GeO4", "space_group": "P4_122", "share_of_atoms": 0.318, "formation_energy_eV_per_atom": -1.753, "structure_is_from": "Alexandria"}], "energy_above_that_mixture_meV_per_atom": -32}, "notes_on_the_results": {"notes": ["Through its 4 O, Zn shares corners with 4 Ge. Through its 4 O, Ge shares corners with 2 Zn and 2 Ge (Ge–O–Ge 122 to 129°). That count leaves out Cs.", "The Zn₂GeO₄ in the mixture lies 8 meV per atom below a measured form, which is in space group R-3 (COD 9014631).", "The relaxed crystal is itself among the listed phases, one built by analogy with a form of K₂ZnGe₂O₆.", "No moments survive from a start with parallel spins.", "The band gap is direct, at Γ."]}, "run_times": {"relaxation_and_ground_state": ["The learned potential PET-MAD, first guess at the structure, which DFT may not use (22 atoms): 9 s on 4 vCPUs (AMD EPYC).", "r²SCAN single point, 2 runs (22 atoms): 26 s (24 k-points, spin-polarised) and 48 s (108 k-points) on 4 vCPUs (Intel Xeon).", "r²SCAN relaxation (22 atoms, 24 k-points, 5 steps): 11 s on 16 vCPUs (Intel Xeon).", "r²SCAN single point with band energies (22 atoms, 24 k-points, bands at 54 k-points): 13 s on 16 vCPUs (Intel Xeon).", "r²SCAN single point with band energies (22 atoms, 24 k-points, bands at 8 k-points): 15 s on 4 vCPUs (Intel Xeon).", "Together these used 13 vCPU-minutes."]}}